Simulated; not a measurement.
{"formula": "LaCoTeO6", "space_group": "P312", "property": "Pockels effect", "method": {"name": "r²SCAN perturbation theory for χ⁽²⁾ and the Raman tensors, and r²SCAN+U (U = 2.3 eV on Co) for the Born charges and the vibrations at Γ, in a clamped cell at 0 K and at low optical frequency", "program": "The DFT code, with our own scripts for combining those by Veithen, Gonze and Ghosez's formula", "known_error": "In our tests on ten bulk crystals with gaps over 1.5 eV in r²SCAN, a main entry was typically 16% from the measured one and 0.6 to 1.3 times it, but three or four times off against films of AlN and GaN, and other entries were rougher."}, "notes": ["r is in Voigt's notation, with x along a and z along c. Symmetry gives the entries that aren't listed, and all change sign in the inverted crystal.", "Each largest value is over all polarisations of the light and directions of the field. The field's sense, which isn't given, is the one that makes r positive, and its parts' signs follow that.", "A field E changes the refractive index n by −n³rE/2.", "The values leave out spin–orbit coupling.", "The remaining notes are on the crystal's structure and ground state.", "In a compound of low-spin Fe, Co or Ni without moments, the gap in r²SCAN+U can be too wide as well as too narrow."], "structure": {"cell": {"a": 5.055, "c": 5.265}, "sites": [["La", "1a", 0, 0, 0], ["Co", "1d", "1/3", "2/3", 0.5], ["Te", "1f", "2/3", "1/3", 0.5], ["O", "6l", 0.0017, 0.3734, 0.7042]], "relaxed_in": "r²SCAN+U (U = 2.3 eV on Co)", "starting_structure": "a calculated one from the Alexandria database"}, "values": {"largest_r_pm_per_V": 0.92, "largest_n3r_pm_per_V": 9.19, "largest_n3r_over_the_permittivity_along_the_field_pm_per_V": 0.66, "of_the_largest_r": {"light_polarised": "at θ = 73° from z and φ = 0° from x", "field": "at θ = 90° from z and φ = 90° from x", "electrons_part_pm_per_V": 0.67, "ions_part_pm_per_V": 0.25, "clamped_permittivity_along_the_field": 13.9, "vibrations_that_give_most": [{"frequency_cm-1": 495, "part_pm_per_V": 0.4, "kinetic_energy": "71% on O and 26% on Co"}, {"frequency_cm-1": 119, "part_pm_per_V": -0.36, "kinetic_energy": "66% on La, 14% on O and 14% on Te"}, {"frequency_cm-1": 376, "part_pm_per_V": 0.18, "kinetic_energy": "50% on Co, 28% on O and 22% on Te"}]}, "r_pm_per_V": {"r22": -0.84, "r41": -0.28}, "electrons_parts_pm_per_V": {"r22": -0.73, "r41": 0.0}, "ions_parts_pm_per_V": {"r22": -0.1, "r41": -0.28}, "refractive_indices_for_light_polarised": {"across c": 2.167, "along c": 1.985}}, "ground_state": {"method": "r²SCAN+U", "program": "dft", "energy_above_hull_meV_per_atom": 0, "magnetic_order": "none"}, "notes_on_the_results": {"notes": ["The electrons' response keeps r²SCAN's own gap, which is about 2.3 eV on its k-mesh, though a mesh can miss the band edges. The cell is clamped, as above its acoustic resonances, so the part that a piezoelectric strain adds is left out.", "The product n³r is largest for about the same light and field as r.", "The ratio of n³r to the clamped permittivity along the field is largest for about the same light and field as r.", "The third order and the refractive indices are calculated without the U, so their gap is usually narrower than the ground state's, and the electrons' response may be too large. With the U the electrons' mean linear susceptibility is 3.28, against 3.44 without it, which by Miller's rule would multiply χ⁽²⁾ by about 0.87. The clamped permittivity has the U, and so can be under n². The tests that give the known error had no crystal that needs a U."]}, "run_times": {"this_property": ["r²SCAN DFPT Raman tensors and χ⁽²⁾ with their ground state (9 atoms, 3×3×3 k-mesh, 4×4×4 k-mesh for the density and further k-points of its own for the field's response): 54 s on 16 vCPUs (Intel Xeon).", "r²SCAN+U DFPT Γ-point phonons, permittivity and Born charges with their ground state (9 atoms, 96 k-points, further k-points of its own for the field's response): 19 s on 16 vCPUs (AMD EPYC).", "Together these used 19 vCPU-minutes."]}}